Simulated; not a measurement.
{"formula": "Y2SnSi", "space_group": "P2_1/m", "property": "Mössbauer parameters", "of": {"nucleus": "119Sn"}, "method": {"name": "r²SCAN", "program": "dft", "known_error": "In our tests its isomer shifts missed 27 measured ones by 0.12 mm/s on average, and its splittings were typically a quarter off, and too large for tin(II)."}, "notes": ["The parameters are for atoms at rest. Velocities are for the γ ray of 23.87 keV. The splitting has the sign of eQVzz, for the excited level's tabulated quadrupole moment Q of −132 mb (Stone, IAEA, INDC(NDS)-0833, 2021).", "The isomer shift is against CaSnO₃ or SnO₂, from the density at the nucleus by a straight line that is fitted to the measured shifts of 27 sites. How well it ranks similar crystals hasn't been tested.", "Spin–orbit coupling is left out, which can move the gradients at and beside Sn. In our tests it moved some heavy elements' by next to nothing, and Bi's in Bi₂Se₃ by over half."], "structure": {"cell": {"a": 5.967, "b": 4.041, "c": 8.592, "beta": 107.78}, "sites": [["Y", "2e", 0.1916, 0.25, 0.4201], ["Y", "2e", 0.7252, 0.25, 0.9402], ["Sn", "2e", 0.622, 0.25, 0.2908], ["Si", "2e", 0.118, 0.25, 0.7945]], "relaxed_in": "r²SCAN", "starting_structure": "a calculated one from the Alexandria database"}, "values": {"sites": {"Sn": {"isomer_shift_mm_per_s": 1.83, "quadrupole_splitting_mm_per_s": 1.29, "Vzz_1e21_V_per_m2": -14.9, "asymmetry": 0.55, "Vzz_axis": "at 89° to its shortest bond (to Si)"}}}, "ground_state": {"method": "r²SCAN", "program": "dft", "energy_above_hull_meV_per_atom": 44, "magnetic_order": "none"}, "notes_on_the_results": {"notes": ["By Löwdin's projections, Sn's valence shell holds 1.31 s and 3.03 p electrons, of which the p orbital along the axis of Vzz holds 1.15 electrons, and the two across it 0.94 each on average. These counts move charge from anions to cations, so they compare only between sites with like neighbours, and to about 0.03 electron. In our tests such counts followed large changes of a gradient, but not always those of about 10%. In a few test crystals an s electron was worth about +3.6 mm/s of shift, and a p electron −0.4."]}, "run_times": {"this_property": ["r²SCAN single point with electric field gradients, 2 runs (8 atoms): 14 s (968 k-points) and 24 s (1,960 k-points) on 16 vCPUs (AMD EPYC).", "r²SCAN single point (8 atoms, 420 k-points): 11 s on 16 vCPUs (AMD EPYC).", "Together these used 13 vCPU-minutes."]}}